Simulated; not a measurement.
{"film": "amorphous In–Ga–Zn oxide (In:Ga:Zn = 2:1:1)", "defect": "an oxygen vacancy", "method": "Plane-wave PAW DFT in VASP 6.6.1, with the potentials In_d, Ga_d_GW, Zn, O and H, at 450 eV, in a periodic amorphous cell of about 72 metal atoms, made self-consistent at the one k-point (¼, ¼, ¼). Each run begins with a rough one in PBEsol, which in a charged cell gives a BRMIX warning, as it starts from neutral atoms. Every run is a single point at a structure that r²SCAN relaxed in our DFT code, in a cell that a learned potential had quenched. A defect's structure is a minimum from a search about one site. It needn't be the lowest there, nor its charge the stable one. The cell has one defect for about 100 O, and a uniform background cancels any charge. Its O are matched to the perfect film's by the least movement, which also names any vacant site, and a distance from the defect is from the nearest of that site and its H. r²SCAN and LAK are meta-GGAs, and HSE06 is a screened hybrid. A quadrupole coupling, as NMR sees it, is C_Q = eQV_zz/h, where V_zz is the largest principal value in size of the electric field gradient at the nucleus, with the atoms at rest and no spin. η is that tensor's asymmetry, from 0 to 1, and near 1 the sign of C_Q means little. Q is 2.85783 for ²H, −25.58 for ¹⁷O, 772 for ¹¹⁵In, 107 for ⁷¹Ga and 122 for ⁶⁷Zn, in mb (Pyykkö, Mol. Phys. 116, 1328, 2018), the last good to 8%. The cores are frozen, so their polarisation is left out. The atoms described are any H, any hydroxyl's O, the nearest metal to any H on metal and, where electrons are trapped, the nearby metal or pair of metals whose spheres gain most s electrons in r²SCAN. Beside an H, those must also match the metals that hold the electrons in our DFT code. If that leaves no O or no metal, the most changed one is added, which is that within 4 Å whose 1s level the defect moves most, up or down. In, Ga and Zn count as bonded to O within 2.65, 2.35 and 2.5 Å, and to H within 2.45, 2.2 and 2.25, and H to O within 1.3.", "film's_making": "The film is modelled by 8 cubic, periodic and stoichiometric cells of 171 atoms, with no surface and no hydrogen of their own. A learned potential cooled each from a melt, at 10 K/ps from 1,900 to 700 K, at no pressure. r²SCAN relaxed the cells to zero pressure, though a cube keeps a shear stress of about 1 GPa, and aged them: it put a vacancy (neutral, and +2) or a proton at each O, or a hydride beside each metal atom, relaxed, undid that and relaxed again, and kept any form that was over 0.04 eV lower with no O–O or metal–metal bond. A wider search can still find lower ones. A sputtered or ALD film isn't made so, and its structure may differ.", "known_errors": "Against PySCF's r²SCAN with all electrons in 11 small molecules, the gradients at In, Ga and Zn were on average 10 to 12% too small with the usual potentials, and 2 to 4% with semicore ones, which free the next s and p shells. With either they were about 4% too small at O, and 3% too large at H. In four cells of amorphous InGaZnO₄, semicore potentials raised In's by 10%, Ga's by 9% and Zn's by 4%. No value here is corrected for that. In five defects' cells with the usual potentials, a cutoff of 600 eV or four k-points moved an element's in r²SCAN by under 1% on average. No larger cell was tried, and no second code has repeated a film.", "lab_check": "Against seven measured couplings of Zn, Ga and O in crystalline oxides and hydroxides, r²SCAN's median miss was 20%, which misses our bar of 15%, LAK's 20% and HSE06's 18%. r²SCAN's were 20 to 26% too small at three Ga, 43% at the one Zn, and up to 17% too large at three O. With semicore potentials, which we tried afterwards, its median miss was 18%. We found none at In or H, or in a film.", "series": "Quadrupole couplings: oxygen vacancies in amorphous In–Ga–Zn oxide (In:Ga:Zn = 2:1:1)", "cell": {"name": "cell 5, site 170", "atoms_with_no_defect": "In36 Ga18 Zn18 O99", "side_Å": 13.19, "film's_density_g/cm³": 6.1}, "charge": "0", "metals_about_the_vacant_site_in_the_perfect_film": "InGaZn", "atoms_within_4_Å_of_the_defect_or_described_below,_by_their_numbers_in_this_cell,_xyz_in_Å": "the vacant site: 0.00 0.00 0.00; Ga 53: 1.36 0.69 0.18; In 15: -1.01 0.62 -1.20; Zn 59: -0.86 0.28 1.75; O 151: -2.41 -0.39 0.25; O 126: 0.55 1.80 1.61; O 122: 0.23 -1.07 2.62; O 87: 2.57 -0.43 1.13; O 123: -0.62 -0.98 -2.62; O 133: -2.05 2.26 -0.07; O 107: 2.49 1.54 -1.05; O 143: 1.04 -2.91 0.47; Ga 52: 1.69 -1.92 1.83; O 140: 2.24 -1.17 -1.90; Zn 62: -0.69 3.28 0.95; Ga 40: 1.09 -0.94 -3.35; Ga 38: -3.00 -2.13 0.03; O 127: -2.31 1.04 2.74; O 79: -2.06 1.64 -2.85; In 20: 1.89 -3.18 -1.44; O 128: -1.96 -3.37 0.86", "nuclei": [{"nucleus": "¹⁷O of atom 151", "is": "the most changed O within 4 Å", "neighbours_(and_how_many_O_each_metal_has)": "Ga at 1.86 Å (4 O), In at 2.25 Å (4 O), Zn at 2.25 Å (4 O), In at 2.29 Å (6 O)", "from_the_defect_Å": 2.45, "in_the_perfect_film": "Ga at 1.83 Å (4 O), In at 2.13 Å (5 O), In at 2.16 Å (6 O)", "moved_from_there_Å": 0.6, "in_the_perfect_film_in_r²SCAN": {"C_Q_MHz": 5.05, "η": 0.56}, "C_Q_MHz": {"r²SCAN": -2.66, "LAK": -2.45, "HSE06": -2.83}, "η": {"r²SCAN": 0.74, "LAK": 0.71, "HSE06": 0.77}}, {"nucleus": "¹¹⁵In of atom 15", "is": "a metal with a share of the trapped electrons", "neighbours": "O at 2.17, 2.21, 2.25 and 2.26 Å; nearest metal Ga at 2.75 Å", "from_the_defect_Å": 1.69, "in_the_perfect_film": "O at 2.04, 2.11, 2.13, 2.15 and 2.19 Å; nearest metal Zn at 3.21 Å", "moved_from_there_Å": 0.45, "s_electrons_gained_in_r²SCAN": 0.11, "in_the_perfect_film_in_r²SCAN": {"C_Q_MHz": 258, "η": 0.66}, "C_Q_MHz": {"r²SCAN": 239, "LAK": 243, "HSE06": 254}, "η": {"r²SCAN": 0.59, "LAK": 0.68, "HSE06": 0.63}}, {"nucleus": "⁷¹Ga of atom 53", "is": "a metal with a share of the trapped electrons", "neighbours": "O at 1.87, 1.90 and 1.98 Å; nearest metal In at 2.75 Å", "from_the_defect_Å": 1.54, "in_the_perfect_film": "O at 1.81, 1.83, 1.86 and 1.92 Å; nearest metal Zn at 2.72 Å", "moved_from_there_Å": 0.33, "s_electrons_gained_in_r²SCAN": 0.07, "in_the_perfect_film_in_r²SCAN": {"C_Q_MHz": 14.8, "η": 0.77}, "C_Q_MHz": {"r²SCAN": 19.6, "LAK": 20.0, "HSE06": 20.1}, "η": {"r²SCAN": 0.52, "LAK": 0.62, "HSE06": 0.55}}], "other_atoms_within_4_Å": {"columns": "the atom (and its neighbours), its distance from the defect in Å, C_Q in MHz in the perfect film in r²SCAN, the same here in r²SCAN, LAK and HSE06, and η here in r²SCAN", "rows": ["Zn 59 (4 O) 1.97 -25.6 -21.0 -21.3 -21.5 0.60", "O 126 (InGaZn2) 2.47 -3.36 -3.30 -3.09 -3.46 0.40", "O 122 (InGaZn) 2.84 5.73 6.30 5.88 6.50 0.31", "O 87 (InGa2) 2.84 4.89 5.56 5.24 5.76 0.27", "O 123 (InGa2) 2.87 6.10 5.75 5.32 5.98 0.48", "O 133 (In2Zn2) 3.06 -1.02 -1.67 -1.61 -1.75 0.84", "O 107 (InGa2) 3.11 4.12 4.07 3.79 4.27 0.16", "O 143 (In2Ga) 3.13 5.01 4.55 4.23 4.75 0.46", "Ga 52 (4 O) 3.15 -18.6 -16.3 -16.2 -16.7 0.49", "O 140 (In2Ga) 3.16 5.22 4.56 4.30 4.80 0.76", "Zn 62 (4 O) 3.48 -10.3 12.0 12.2 12.5 0.76", "Ga 40 (4 O) 3.65 8.1 8.2 8.3 8.5 0.76", "Ga 38 (4 O) 3.68 -21.2 16.4 16.3 16.8 0.96", "O 127 (In2Zn2) 3.73 2.64 2.56 2.42 2.62 0.39", "O 79 (In2GaZn, was In2Ga) 3.88 4.73 3.90 3.70 4.10 0.45", "In 20 (5 O) 3.97 159 181 179 192 0.44", "O 128 (In2Ga) 4.00 4.99 5.15 4.71 5.41 0.66"]}, "run_times": ["r²SCAN ground state, with core levels and field gradients, in VASP, 2 runs (170 to 171 atoms): 594 to 950 s each on 16 vCPUs (AMD EPYC, Intel Xeon).", "LAK ground state, with core levels and field gradients, in VASP (170 atoms): 794 s on 16 vCPUs (Intel Xeon).", "HSE06 ground state, with core levels and field gradients, in VASP (170 atoms): 3,354 s on 16 vCPUs (AMD EPYC)."]}